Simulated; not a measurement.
{"formula": "CuSb3(PO4)6", "space_group": "R3", "property": "refractive index and optical absorption", "method": {"name": "r²SCAN by independent particles, moved to HSE06's gap, without excitons, local fields, phonons or spin–orbit coupling", "program": "dft", "known_error": "We have no test on magnets, and in our tests on 54 other crystals with direct gaps over 1.2 eV, it missed the refractive index measured below the gap by 3% on average."}, "notes": ["In a magnet one shift for all transitions is crude, and those within an ion's own shell, which colour many such crystals, are missing. If p, d or f levels of Sb form a band edge, spin–orbit coupling mixes them, which can brighten a weak or forbidden transition, though not one that parity forbids.", "The onsets share the error of HSE06's gap. In our tests on nine magnetic oxides of copper, HSE06's gap was always wider than the measured one, by 1.4 eV on average.", "Coordinates of k are in the reciprocal axes of the conventional cell.", "The remaining notes are on the crystal's structure and ground state.", "r²SCAN can choose the wrong magnetic order, or give one to a crystal that really has none."], "caution": "The crystal's structure or ground state is in some doubt; see the notes after the results.", "structure": {"cell": {"a": 8.249, "c": 22.211}, "sites": [["Cu", "3a", 0, 0, 0.0042], ["Sb", "3a", 0, 0, 0.213], ["Sb", "3a", 0, 0, 0.498], ["Sb", "3a", 0, 0, 0.7059], ["P", "9b", 0.0036, 0.2839, 0.1026], ["P", "9b", 0.0052, 0.7126, 0.6065], ["O", "9b", 0.0849, 0.2223, 0.7563], ["O", "9b", 0.0005, 0.8019, 0.5456], ["O", "9b", -0.0335, 0.7989, 0.2668], ["O", "9b", 0.0887, 0.2221, 0.0544], ["O", "9b", 0.1439, 0.4616, 0.8309], ["O", "9b", 0.1963, 0.7526, 0.322], ["O", "9b", 0.1311, 0.4969, 0.1114], ["O", "9b", 0.2011, 0.7589, 0.6198]], "relaxed_in": "r²SCAN", "starting_structure": "a calculated one from the Materials Project"}, "values": {"refractive_index_at_long_wavelengths": 1.73, "electronic_permittivity": 3.0, "refractive_index_at_589_nm": 1.8, "refractive_index_at_589_nm_by_polarisation": {"across c": 1.8, "along c": 1.79}, "birefringence_at_long_wavelengths": 0.011, "birefringence_at_589_nm": 0.012, "abbe_number": 9.5, "onset_of_direct_absorption_at_1_per_μm_eV": 3.0, "onset_above_band_gap_eV": 0.03, "onset_of_direct_absorption_at_10_per_μm_eV": 3.04, "direct_absorption_at_589_nm_per_μm": 0, "efficiency_of_an_ideal_solar_cell_0.5_μm_thick_by_direct_absorption_percent": 4.5}, "ground_state": {"method": "r²SCAN", "program": "dft", "energy_above_hull_meV_per_atom": 0, "magnetic_order": "ferromagnetic", "kind_of_order_is_decided_in_this_method": false}, "notes_on_the_results": {"notes": ["Every transition is moved up by 1.28 eV, which makes the least direct gap 3.00 eV, as in HSE06. The band gap in HSE06 is 2.98 eV, and without a phonon or the flip of a spin nothing is absorbed between the two.", "The transition across r²SCAN's least direct gap, at a point near k = (0.15, −0.14, 0.84), is weak: its Kane energy 2|p|²/m is 0.03 eV, as a mean over polarisations (0.02 across c and 0.05 along c). That is summed over the 2 transitions within about 0.03 eV of the lowest. No transition at that point up to 3.0 eV higher has a mean Kane energy of 1 eV. But absorption is strong just above that gap, so the transition across the least direct gap doesn't describe the edge.", "Up to 10 eV, the mean ε₂, smoothed by 0.1 eV, has peaks of 1.9 at 3.2 eV and 1.3 at 7.3 eV.", "Sunlight (AM1.5G) offers 2.0 mA/cm² above the band gap of 2.98 eV, of which a film 500 nm thick on a mirror, with no reflection at its front, absorbs 1.8. With only the radiative loss of a perfect absorber with that gap, a film's efficiency would be 4.5%.", "The remaining notes are on the crystal's structure and ground state.", "The crystal's relaxation moved far from the starting structure.", "Learned potentials relaxed some other structures of this formula and put them higher, and DFT didn't calculate them, so one may still be lower.", "The magnetic order is undecided, since the lowest states are too close to rank with confidence. The spins lie 8.2 Å or more apart and hardly couple, so they would be paramagnetic at all but the lowest temperatures.", "Without a U, the gap in r²SCAN of a compound with moments on an open d shell can be several times too narrow."]}, "run_times": {"this_property": ["HSE06 single point with band energies (34 atoms, 16 k-points, bands at 3 k-points, spin-polarised): 96 s on 16 vCPUs (AMD EPYC).", "r²SCAN single point with independent-particle optics (34 atoms, 128 k-points, 216 bands, k·p interpolation between the k-points, spin-polarised): 99 s on 16 vCPUs (AMD EPYC).", "r²SCAN single point with independent-particle optics (34 atoms, 128 k-points, 1 k-point for the optics, 48 empty bands, spin-polarised): 1.9 min on 16 vCPUs (AMD EPYC).", "Together these used 83 vCPU-minutes."]}}